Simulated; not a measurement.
{"material": "amorphous Zn₀.₈Ga₀.₂O₁.₁ on GaN", "family": "amorphous insulators on GaN and silicon carbide", "design": {"channel": "GaN", "host": "Zn", "guest": "Ga", "share": 0.2, "nitrogen": 0}, "what": "one cell of amorphous Zn₀.₈Ga₀.₂O₁.₁", "formula": "Ga14Zn56O77", "method": "Quenched from the melt with the learned potential PET-MAD, which also gave the vibrations, and relaxed with its cell in r²SCAN (our DFT code). The gap with vibrations is from one snapshot, so its difference from the gap at rest is noisy. A gap is at Γ. It passes over one filled level for every 20 anions, and up to as many empty ones that are spread over fewer than ten atoms. The optical permittivity is from r²SCAN in VASP.", "check_against_measurements": {"summary": "Barriers for holes were compared with 18 photoemission values from three groups, mostly of simple oxides on GaN. A change of insulator within one group's values was 0.63 eV off, against 1.03 eV for predicting no change, but among the metal oxides alone it was hardly better than predicting no change. Barriers for electrons failed the same check (1.6 eV off, no better than no change), and oxynitrides, the interface's own dipole and the other properties are unchecked.", "properties": {"barrier for holes": {"bar": "missed, with an error in a change of 0.63 eV, where 0.5 was allowed and predicting no change gives 1.03", "least_change_taken_as_resolved": "0.65 eV"}}, "failed": {"barrier for electrons": "an error in a change of 1.63 eV, against a bar of 0.50 and 1.60 for predicting no change"}}, "known_limit": "Against 12 measured cases on GaN and SiC, ten of this method's conduction edges were within about 0.8 eV, as often high as low. MgO's was about 3 eV too low, and that of an oxide of Al and Ti 1.5 eV too high. So a change in the barrier for electrons between insulators was no better than predicting none.", "caveats": ["By our own rule, a cell is partly crystallised if its cations' strongest Bragg peak is over half a perfect crystal's. Glassy ones have 0.15 to 0.4 of it, and some lie between.", "The hybrid's gaps of these glasses can miss those of real films by about 2 eV either way. Silica's is 9.9 eV against a measured 8.9 (Afanas'ev and Stesmans, 2000), and MgO's barriers on GaN are 2.3 eV for holes and 0.1 for electrons, against a measured 1.2 and 2.8 (Supardan and colleagues, 2019)."], "quench_ps": 15.3, "partly_crystallised": false, "density_g_cm3": 5.084, "optical_permittivity_zz": 3.893, "gap_ev": {"r2scan": 1.56, "hse06": 2.801, "dielectric_dependent_pbe0": 3.593, "dielectric_dependent_pbe0_with_vibrations": 3.435}, "cations": {"Ga": {"anions_around": 4.214, "median_bond_angstrom": 1.868}, "Zn": {"anions_around": 3.929, "median_bond_angstrom": 1.977}}, "largest_force_left_ev_angstrom": 0.029, "structure_from_learned_potential": {"lattice_angstrom": [[12.428, 0.0, 0.0], [0.0, 12.428, 0.0], [0.0, 0.0, 12.428]], "sites_fractional": [["Zn", 0.0886, 0.9954, 0.3272], ["Zn", 0.2953, 0.0227, 0.9372], ["O", 0.8938, 0.7655, 0.8147], ["O", 0.464, 0.9608, 0.653], ["O", 0.2285, 0.0183, 0.4227], ["O", 0.7093, 0.6461, 0.187], ["O", 0.3635, 0.1176, 0.0508], ["O", 0.9506, 0.9871, 0.2188], ["Zn", 0.4439, 0.8095, 0.6977], ["O", 0.829, 0.5447, 0.9487], ["O", 0.8584, 0.5661, 0.3842], ["Zn", 0.5798, 0.7067, 0.2472], ["O", 0.6389, 0.0098, 0.4735], ["Zn", 0.286, 0.283, 0.7018], ["O", 0.4369, 0.148, 0.4559], ["O", 0.2216, 0.7922, 0.4432], ["O", 0.6588, 0.3593, 0.8301], ["Zn", 0.6773, 0.4121, 0.4666], ["Zn", 0.5666, 0.4202, 0.2041], ["Ga", 0.9338, 0.4533, 0.4472], ["Zn", 0.393, 0.2149, 0.9352], ["O", 0.82, 0.4212, 0.5406], ["Zn", 0.8075, 0.0343, 0.7289], ["O", 0.4165, 0.0775, 0.8429], ["Ga", 0.3162, 0.4602, 0.8985], ["O", 0.7092, 0.0988, 0.8393], ["O", 0.1311, 0.3979, 0.2502], ["O", 0.4675, 0.7661, 0.8503], ["Zn", 0.5042, 0.949, 0.2972], ["Zn", 0.9025, 0.9334, 0.0774], ["Zn", 0.0983, 0.7288, 0.2212], ["Ga", 0.2891, 0.1362, 0.4845], ["Zn", 0.3097, 0.563, 0.119], ["O", 0.1748, 0.67, 0.634], ["Zn", 0.8121, 0.7732, 0.2066], ["Zn", 0.9283, 0.0365, 0.5362], ["O", 0.781, 0.8281, 0.3651], ["O", 0.5373, 0.8363, 0.1834], ["O", 0.0341, 0.8897, 0.0074], ["O", 0.5047, 0.2757, 0.2127], ["Zn", 0.4941, 0.2816, 0.5415], ["Ga", 0.0498, 0.6165, 0.5791], ["O", 0.9265, 0.0881, 0.0246], ["O", 0.5432, 0.2387, 0.686], ["Ga", 0.064, 0.0329, 0.724], ["O", 0.2093, 0.2622, 0.4593], ["Zn", 0.6594, 0.6178, 0.6004], ["Zn", 0.7897, 0.6582, 0.8388], ["Ga", 0.8511, 0.4729, 0.6752], ["Zn", 0.0032, 0.7688, 0.9197], ["O", 0.3581, 0.3227, 0.8372], ["Zn", 0.9027, 0.7228, 0.3984], ["O", 0.5115, 0.6508, 0.3655], ["O", 0.7677, 0.868, 0.094], ["Zn", 0.3019, 0.0053, 0.7212], ["Ga", 0.7757, 0.5354, 0.2679], ["O", 0.2813, 0.2289, 0.2489], ["Zn", 0.5403, 0.1889, 0.3353], ["Ga", 0.6433, 0.3261, 0.9761], ["Zn", 0.1408, 0.3959, 0.0926], ["O", 0.6293, 0.2533, 0.4533], ["Zn", 0.5039, 0.7502, 0.4815], ["O", 0.1727, 0.0462, 0.8299], ["Zn", 0.5045, 0.1471, 0.1209], ["Zn", 0.1606, 0.5285, 0.3329], ["O", 0.1531, 0.3514, 0.65], ["Zn", 0.6993, 0.5732, 0.0416], ["O", 0.6491, 0.6754, 0.9283], ["O", 0.4412, 0.5081, 0.8001], ["Zn", 0.5692, 0.0673, 0.9018], ["O", 0.8965, 0.2202, 0.2003], ["O", 0.5843, 0.0632, 0.2276], ["O", 0.9089, 0.3663, 0.7641], ["Zn", 0.9164, 0.8153, 0.6727], ["Zn", 0.5082, 0.3683, 0.7705], ["Zn", 0.8329, 0.3994, 0.8881], ["Zn", 0.4027, 0.551, 0.3475], ["Ga", 0.9434, 0.5395, 0.0488], ["O", 0.9689, 0.7349, 0.5399], ["O", 0.1752, 0.4744, 0.8529], ["Zn", 0.2432, 0.4088, 0.5274], ["Zn", 0.0637, 0.4238, 0.7591], ["O", 0.7888, 0.2887, 0.9915], ["Zn", 0.4891, 0.999, 0.5073], ["O", 0.9929, 0.9368, 0.4342], ["Zn", 0.4436, 0.5251, 0.6239], ["Zn", 0.0923, 0.8467, 0.5055], ["Zn", 0.3592, 0.3389, 0.1796], ["Zn", 0.6496, 0.95, 0.1371], ["O", 0.4186, 0.68, 0.6023], ["O", 0.5552, 0.9506, 0.0029], ["Zn", 0.1594, 0.9105, 0.0984], ["O", 0.9441, 0.0442, 0.8087], ["O", 0.7518, 0.5739, 0.7151], ["Zn", 0.1494, 0.6016, 0.9312], ["Zn", 0.4754, 0.1063, 0.6991], ["Ga", 0.9983, 0.1177, 0.1586], ["Zn", 0.8602, 0.9593, 0.3396], ["O", 0.2852, 0.5333, 0.4427], ["O", 0.612, 0.4452, 0.0557], ["O", 0.297, 0.8547, 0.7441], ["Zn", 0.268, 0.0962, 0.1757], ["O", 0.6327, 0.7619, 0.5673], ["Zn", 0.8856, 0.3361, 0.111], ["Zn", 0.6965, 0.2367, 0.7386], ["O", 0.2947, 0.8837, 0.0107], ["O", 0.0358, 0.6486, 0.0272], ["Ga", 0.1564, 0.269, 0.3175], ["O", 0.9515, 0.726, 0.25], ["Zn", 0.8215, 0.1416, 0.9351], ["O", 0.355, 0.9718, 0.2323], ["O", 0.4167, 0.4865, 0.2106], ["O", 0.5523, 0.2104, 0.9824], ["Zn", 0.719, 0.8758, 0.5092], ["Zn", 0.5873, 0.8144, 0.9473], ["O", 0.0448, 0.1133, 0.6032], ["O", 0.9843, 0.5412, 0.6828], ["O", 0.074, 0.8879, 0.6691], ["O", 0.4336, 0.8799, 0.4162], ["O", 0.6722, 0.4431, 0.3135], ["Zn", 0.05, 0.0359, 0.9393], ["O", 0.5842, 0.4875, 0.5668], ["Zn", 0.9189, 0.2121, 0.3497], ["O", 0.7714, 0.1587, 0.6323], ["O", 0.991, 0.3179, 0.4334], ["Zn", 0.0686, 0.2567, 0.5575], ["Zn", 0.2844, 0.6766, 0.5203], ["O", 0.3158, 0.6068, 0.9685], ["O", 0.0691, 0.1509, 0.2982], ["O", 0.8587, 0.484, 0.1585], ["Zn", 0.5206, 0.6193, 0.8596], ["O", 0.8307, 0.9311, 0.6132], ["O", 0.3046, 0.1381, 0.6375], ["O", 0.3831, 0.3777, 0.6004], ["O", 0.1645, 0.8729, 0.2488], ["O", 0.2081, 0.6226, 0.2195], ["O", 0.1542, 0.7429, 0.8636], ["O", 0.2883, 0.4023, 0.0458], ["Ga", 0.1699, 0.786, 0.7251], ["O", 0.8363, 0.1019, 0.4195], ["Zn", 0.419, 0.9029, 0.1003], ["Ga", 0.2865, 0.8961, 0.3528], ["Ga", 0.713, 0.1354, 0.4995], ["O", 0.0655, 0.5261, 0.4623], ["Zn", 0.3152, 0.7661, 0.9049], ["O", 0.1333, 0.0753, 0.091], ["O", 0.006, 0.4045, 0.0251]]}, "structure_after_r2scan": {"lattice_angstrom": [[12.333, 0.095, -0.132], [0.095, 12.364, -0.199], [-0.132, -0.199, 12.577]], "sites_fractional": [["Zn", 0.0871, 0.9934, 0.3263], ["Zn", 0.3011, 0.016, 0.9315], ["O", 0.8907, 0.7675, 0.8116], ["O", 0.4642, 0.9596, 0.651], ["O", 0.2279, 0.0197, 0.4209], ["O", 0.7076, 0.6441, 0.1882], ["O", 0.3642, 0.1165, 0.0498], ["O", 0.9465, 0.9861, 0.2183], ["Zn", 0.441, 0.8125, 0.7034], ["O", 0.8316, 0.5448, 0.9444], ["O", 0.8701, 0.5645, 0.3753], ["Zn", 0.5775, 0.7062, 0.2489], ["O", 0.6369, 0.0093, 0.4698], ["Zn", 0.2866, 0.2888, 0.7017], ["O", 0.4361, 0.1489, 0.4566], ["O", 0.2231, 0.7949, 0.4432], ["O", 0.6576, 0.3574, 0.8328], ["Zn", 0.6764, 0.4138, 0.4609], ["Zn", 0.5703, 0.417, 0.2015], ["Ga", 0.9358, 0.4534, 0.4478], ["Zn", 0.3924, 0.2138, 0.9382], ["O", 0.8188, 0.4359, 0.5372], ["Zn", 0.8009, 0.0325, 0.7218], ["O", 0.4162, 0.0773, 0.8417], ["Ga", 0.3157, 0.4593, 0.9028], ["O", 0.7054, 0.0953, 0.8333], ["O", 0.1226, 0.3961, 0.2559], ["O", 0.4658, 0.7652, 0.8525], ["Zn", 0.5065, 0.9494, 0.2985], ["Zn", 0.9032, 0.929, 0.075], ["Zn", 0.0972, 0.7268, 0.2162], ["Ga", 0.2885, 0.1383, 0.4847], ["Zn", 0.3133, 0.5599, 0.1233], ["O", 0.1784, 0.6744, 0.6334], ["Zn", 0.8101, 0.7698, 0.2029], ["Zn", 0.9283, 0.0369, 0.5352], ["O", 0.7795, 0.8273, 0.3609], ["O", 0.5402, 0.8354, 0.1817], ["O", 0.037, 0.8888, 0.0056], ["O", 0.5055, 0.274, 0.2147], ["Zn", 0.4938, 0.2862, 0.5429], ["Ga", 0.0518, 0.617, 0.5821], ["O", 0.9248, 0.083, 0.0262], ["O", 0.5393, 0.2384, 0.6852], ["Ga", 0.0582, 0.0384, 0.7301], ["O", 0.2064, 0.2637, 0.4598], ["Zn", 0.656, 0.6163, 0.5978], ["Zn", 0.7889, 0.6598, 0.8411], ["Ga", 0.8507, 0.4795, 0.6744], ["Zn", 0.0033, 0.768, 0.9157], ["O", 0.3596, 0.322, 0.8412], ["Zn", 0.9051, 0.7232, 0.3954], ["O", 0.5131, 0.6529, 0.3658], ["O", 0.7683, 0.863, 0.09], ["Zn", 0.2971, 0.0107, 0.7157], ["Ga", 0.7794, 0.5333, 0.2639], ["O", 0.2803, 0.2317, 0.2496], ["Zn", 0.5351, 0.1884, 0.3365], ["Ga", 0.648, 0.3206, 0.9762], ["Zn", 0.1442, 0.3961, 0.1029], ["O", 0.6266, 0.2559, 0.4535], ["Zn", 0.5049, 0.7529, 0.4837], ["O", 0.1689, 0.0511, 0.8355], ["Zn", 0.5084, 0.1451, 0.1202], ["Zn", 0.1615, 0.5287, 0.3358], ["O", 0.1511, 0.3545, 0.6502], ["Zn", 0.7033, 0.5691, 0.0419], ["O", 0.6503, 0.6733, 0.9321], ["O", 0.439, 0.5093, 0.7987], ["Zn", 0.5713, 0.0637, 0.9022], ["O", 0.8923, 0.2239, 0.1998], ["O", 0.5856, 0.062, 0.23], ["O", 0.9091, 0.3719, 0.7593], ["Zn", 0.9151, 0.8136, 0.6716], ["Zn", 0.5057, 0.3675, 0.7748], ["Zn", 0.8278, 0.3978, 0.881], ["Zn", 0.4084, 0.5476, 0.3549], ["Ga", 0.9458, 0.5385, 0.0455], ["O", 0.9704, 0.7348, 0.538], ["O", 0.1749, 0.4758, 0.8543], ["Zn", 0.2356, 0.4137, 0.5285], ["Zn", 0.0621, 0.4276, 0.7591], ["O", 0.7964, 0.2853, 0.9823], ["Zn", 0.4883, 0.9998, 0.5093], ["O", 0.9945, 0.9366, 0.4324], ["Zn", 0.4408, 0.5261, 0.6265], ["Zn", 0.0925, 0.8469, 0.5081], ["Zn", 0.3602, 0.3383, 0.1827], ["Zn", 0.6529, 0.9491, 0.1393], ["O", 0.4226, 0.6836, 0.6033], ["O", 0.556, 0.9526, 0.0053], ["Zn", 0.1629, 0.9092, 0.0995], ["O", 0.9363, 0.0549, 0.8103], ["O", 0.7435, 0.5737, 0.718], ["Zn", 0.1501, 0.6035, 0.936], ["Zn", 0.4741, 0.1061, 0.7013], ["Ga", 0.9934, 0.1161, 0.161], ["Zn", 0.8596, 0.9568, 0.3375], ["O", 0.2885, 0.5329, 0.4441], ["O", 0.615, 0.4415, 0.0561], ["O", 0.2945, 0.8637, 0.7458], ["Zn", 0.2711, 0.0971, 0.1741], ["O", 0.6389, 0.7618, 0.5645], ["Zn", 0.8908, 0.3345, 0.1061], ["Zn", 0.6927, 0.2337, 0.7382], ["O", 0.2962, 0.8834, 0.0108], ["O", 0.0343, 0.6516, 0.0269], ["Ga", 0.1541, 0.2675, 0.3187], ["O", 0.9511, 0.7261, 0.2488], ["Zn", 0.8326, 0.1376, 0.9205], ["O", 0.3553, 0.9723, 0.2333], ["O", 0.4202, 0.4855, 0.2156], ["O", 0.5548, 0.2078, 0.9852], ["Zn", 0.7197, 0.8742, 0.5035], ["Zn", 0.5884, 0.813, 0.9537], ["O", 0.0422, 0.1148, 0.6092], ["O", 0.9836, 0.5499, 0.6853], ["O", 0.0699, 0.8907, 0.674], ["O", 0.4352, 0.8803, 0.4129], ["O", 0.6796, 0.4403, 0.31], ["Zn", 0.0552, 0.0378, 0.9468], ["O", 0.5773, 0.4878, 0.5578], ["Zn", 0.9136, 0.2105, 0.3479], ["O", 0.7693, 0.1596, 0.6297], ["O", 0.9854, 0.3143, 0.4377], ["Zn", 0.067, 0.2554, 0.5588], ["Zn", 0.2866, 0.6804, 0.5202], ["O", 0.3184, 0.6047, 0.9753], ["O", 0.0663, 0.1494, 0.2993], ["O", 0.8558, 0.4856, 0.1484], ["Zn", 0.5236, 0.6176, 0.8592], ["O", 0.8323, 0.9306, 0.6083], ["O", 0.3031, 0.1402, 0.6364], ["O", 0.3786, 0.3797, 0.6024], ["O", 0.1665, 0.8693, 0.2466], ["O", 0.2029, 0.6136, 0.2179], ["O", 0.1579, 0.7405, 0.8624], ["O", 0.2894, 0.4009, 0.0487], ["Ga", 0.1699, 0.7899, 0.7286], ["O", 0.8345, 0.1015, 0.4183], ["Zn", 0.421, 0.9055, 0.102], ["Ga", 0.2873, 0.8957, 0.3521], ["Ga", 0.7109, 0.1362, 0.4967], ["O", 0.0724, 0.5192, 0.4697], ["Zn", 0.3175, 0.7596, 0.9102], ["O", 0.1315, 0.0746, 0.0967], ["O", 0.0117, 0.4028, 0.0269]]}, "run_times": ["r²SCAN and HSE06 on the channel's crystal in our DFT code (4 atoms): 11 s on 16 vCPUs (Intel Xeon).", "melt, quench and vibrations of the glass with PET-MAD, 6 runs (147 atoms): 1,848 to 3,832 s each on 4 vCPUs (AMD EPYC, Intel Xeon).", "r²SCAN relaxation of the glass in our DFT code, 6 runs (147 atoms): 253 to 1,046 s each on 16 vCPUs (Intel Xeon).", "levels of the glass in our DFT code, once with HSE06 and twice with dielectric-dependent PBE0, 6 runs (147 atoms): 1,104 to 1,417 s each on 16 vCPUs (Intel Xeon).", "melt and quench of the insulator on the channel with PET-MAD, 10 runs (324 atoms): 1,195 to 1,860 s each on 16 vCPUs (AMD EPYC, Intel Xeon).", "r²SCAN relaxation of the stack in our DFT code, 10 runs (414 atoms): 522 to 1,761 s each on 16 vCPUs (Intel Xeon)."]}